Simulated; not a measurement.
{"formula": "RbCeBr3", "space_group": "Pnma", "property": "magnetic ground state among collinear orders", "method": {"name": "r²SCAN+U (U = 1 eV on Ce)", "program": "dft", "known_error": "On oxides and halides of Ce and uranium we have tested it on only two measured magnets, which are too few to give its error."}, "notes": ["The moments are spins alone, and a site's is that within a sphere whose radius is about 0.4 of its atom's shortest bond.", "In our tests on UO₂, CeO₂ and CeF₃, the gap in r²SCAN+U was about 1 to 3 eV too narrow (against the measured gaps in Chen and Kaltsoyannis, J. Phys. Chem. C 126, 11426, 2022; Lukens et al., Chemical Science, 2023; and Itoh et al., Journal of Luminescence, 2009)."], "caution": "Some of these results are doubtful; see the notes after them.", "structure": {"cell": {"a": 9.731, "b": 4.212, "c": 16.911}, "sites": [["Rb", "4c", 0.0724, 0.25, 0.1761], ["Ce", "4c", 0.3626, 0.25, 0.9527], ["Br", "4c", 0.2179, 0.25, 0.7978], ["Br", "4c", 0.3391, 0.25, 0.51], ["Br", "4c", 0.4519, 0.25, 0.1271]], "relaxed_in": "r²SCAN+U (U = 1 eV on Ce)", "starting_structure": "a calculated one from the Alexandria database"}, "values": {"magnetic_order": "ferromagnetic", "kind_of_order_is_decided_in_this_method": false, "net_moment_μB_per_formula_unit": 2.0, "magnetisation_T": 0.13, "site_moments_μB": {"Ce": 1.39}}, "ground_state": {"method": "r²SCAN+U", "program": "dft", "energy_above_hull_meV_per_atom": 10}, "notes_on_the_results": {"notes": ["By their coarse meshes of k-points, the list's energies can be several meV off.", "The lowest calculated mixture of competing phases rests on the fitted energy of Ce, with which that metal's compounds are usually off by 0.1 eV for each of its atoms, and seldom by over 0.3. Alloys and other metal-rich compounds of Ce are left out in r²SCAN+U, and one of them might lower the mixture.", "The magnetic order is undecided, since the lowest states are too close to rank with confidence. One of them has opposed spins and no net moment, and the values are for another.", "This is the lowest state found from 13 collinear starts. The list's distances and energies, per Ce, are from rougher runs with fewer k-points, on the structure relaxed from parallel spins. With the full k-points, and relaxed only where that promised a gain, the best other state lies 0.1 meV per Ce higher. The gap depends on the order: in r²SCAN+U and on the same k-points, another state, with opposed spins and no net moment, has a gap that is 0.06 eV wider. The list leaves out further states, from +48 up.", "The electrons with a U may settle in several states, and this is the lowest that a search found in this cell. The moment on Ce is the spin alone, without the orbital moment, which opposes the spin and is usually larger. A run that starts from free atoms' orbitals, with high parallel spins, ends instead in another insulating state. That lies 18 meV per atom above the lowest state that a search of the orbitals finds, with both on a starting guess that a learned potential had relaxed and DFT hadn't."]}}